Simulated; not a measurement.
{"material": "amorphous SiO₂/largely crystalline HfO₂ with an oxide layer of 75% Ce and 25% Ga", "family": "dipole layers between amorphous silica and largely crystalline hafnia", "design": {"dopant": "Ce", "codopant": "Ga", "share": 25}, "added_cations_1e14_per_cm2": {"Ce": 5.44, "Ga": 1.81}, "method": "Learned potentials made this structure. NEP89 quenched the two films, and PET-MAD relaxed them, and then, with every mass set to 25 u, melted the middle of the stack at 5000 K, held it at 3200 K for 4.5 ps, cooled it to 1400 K in 9 ps and then to 100 K, and relaxed it. r²SCAN at 500 eV (PAW, Γ point, dipole correction) then relaxed it for up to 12 steps, towards 0.12 eV/Å. Atoms tagged 0 stayed where the potentials put them, and those tagged 2 moved as one body. The undoped stacks' and crystalline oxides' values were calculated beforehand in the DFT code, with the same PAW files. A threshold shift is the vacuum step of a blank, which is the same stack with a layer of HfO₂, less this stack's.", "check_against_measurements": "This method missed its check: for six elements, differences between mean shifts were 0.32 V off, where 0.25 was allowed and predicting no change gives 0.44. That supports a large change's direction, and not its size. The other quantities are unchecked. No measured shift was compared for Ce. No measured shift was compared for Ga.", "limits": "There is no silicon channel, gate metal or fixed charge, and the layer was put at the interface by hand. The potentials have no explicit long-range electrostatics. PET-MAD's energies favour large dipoles more than r²SCAN's do, so it probably exaggerates differences between layers. The slab's free faces can set its gap. The melt's height is fixed by an assumed volume for each oxide, which the added thickness mostly repeats.", "note": "This is one small glass. Its step scatters from glass to glass by 0.6 to 1.2 V, depending on the layer, so only the mean of many is a prediction. A state's shares are as the DFT code divides it among the atoms, and another division would give other shares.", "zero_of_the_shifts": "The blank only adds HfO₂ to HfO₂, which should shift nothing, yet its vacuum step lies 0.26 ± 0.05 V from that of the stack with no layer, for an unknown cause. So the zero of these shifts is unsure by about that much, and those from the blank were mostly more negative than the measured ones.", "threshold_shift_of_all_cells_V": {"mean": -0.463, "standard_error": 0.065, "cells": 123, "mean_from_the_stack_with_no_layer": -0.201}, "r2SCAN": {"vacuum_step_hafnia_less_silica_eV": -1.185, "slab_gap_eV": 1.335, "highest_filled_state_shares": {"Si": 0.0, "O": 0.93, "Hf": 0.04, "Ga": 0.02, "Ce": 0.0}, "lowest_empty_state_shares": {"Si": 0.0, "O": 0.03, "Hf": 0.0, "Ga": 0.0, "Ce": 0.96}, "threshold_shift_V": -0.208, "largest_force_left_eV_per_angstrom": 0.12, "dopants": {"Ce": {"effective_coordination_number": 4.93, "oxygen_bond_angstrom": 2.211, "share_of_its_oxygens_on_Si": 0.44, "share_of_its_oxygens_on_Hf": 0.59}, "Ga": {"effective_coordination_number": 4.49, "oxygen_bond_angstrom": 1.909, "share_of_its_oxygens_on_Si": 0.2, "share_of_its_oxygens_on_Hf": 0.9}}, "Si_O_Si_bridges": 40, "oxygens_on_one_Si": 17, "O_O_bonds": 0}, "structure_from_the_learned_potentials": {"cell_angstrom": [10.5, 10.5, 29.0], "elements": "Si O O O O O O O O O Si Si O Si O O O O O Si O O Si Si Si O O Si O O O O O Si Si Si Si O O O Si O Si O O Si O Si O O O O O O O Si Si O O Si O Si Si O O Si O O O O O Si Hf Hf O Hf Hf O O O Hf O Hf O O O O O O O O O O O Hf Hf O O O O O O O O O O O Hf O O O Hf O Hf Hf O Hf O O Hf O Hf Hf O O Hf O O Hf O O Hf Hf O Hf O O O Hf O Hf O O Hf O Ga Ce O O Ce O O O O Ce Ce O Ce O Ga Ce O O O O O O", "tags": "01001000000011111010000110011010001111010101011010101011001001100001111011121212221222222221112211222112122112121211121212221112211121211112122111111111111111111111111", "positions_angstrom": [[1.001, 0.464, 6.115], [0.666, 9.627, 10.161], [0.733, 9.462, 5.489], [10.414, 1.648, 5.774], [0.891, 10.051, 12.965], [9.079, 9.995, 8.453], [3.467, 5.588, 7.328], [7.79, 6.24, 5.127], [2.524, 7.428, 5.502], [0.857, 7.606, 7.44], [3.625, 1.691, 6.579], [9.263, 5.832, 5.71], [1.658, 2.495, 15.499], [5.247, 2.407, 16.786], [4.751, 0.525, 12.809], [4.026, 5.86, 16.29], [9.572, 3.543, 11.333], [1.061, 4.887, 7.677], [1.939, 0.959, 17.559], [0.24, 6.236, 8.07], [2.949, 3.075, 7.066], [9.174, 3.035, 7.807], [0.988, 7.881, 5.838], [8.578, 4.848, 11.188], [6.713, 3.932, 13.323], [4.939, 6.402, 5.179], [7.831, 2.153, 5.749], [2.129, 2.514, 17.018], [0.32, 6.383, 9.642], [4.55, 7.909, 7.259], [4.894, 1.59, 10.261], [6.599, 3.22, 7.807], [0.977, 0.293, 7.721], [2.572, 4.368, 7.94], [9.146, 1.989, 10.925], [0.022, 0.083, 9.027], [0.544, 6.339, 11.242], [7.226, 9.06, 10.295], [10.41, 6.859, 5.118], [5.641, 8.087, 12.062], [3.802, 6.824, 6.294], [7.879, 2.221, 9.936], [9.294, 2.764, 6.183], [8.059, 4.773, 9.636], [5.089, 1.95, 5.911], [5.667, 8.48, 10.528], [7.348, 5.025, 12.217], [7.906, 3.385, 8.784], [2.781, 4.004, 9.473], [3.947, 0.714, 7.812], [3.577, 2.651, 12.274], [9.305, 6.053, 7.334], [10.375, 1.498, 9.903], [6.349, 5.993, 7.289], [5.602, 4.723, 14.125], [4.936, 1.846, 11.887], [7.565, 9.588, 8.783], [6.233, 4.165, 5.352], [1.21, 7.692, 11.763], [6.339, 5.727, 5.682], [6.504, 0.295, 8.557], [4.961, 0.456, 9.09], [0.468, 9.12, 11.707], [2.498, 0.951, 5.667], [7.126, 8.416, 7.764], [6.422, 2.822, 6.22], [9.533, 4.225, 5.458], [9.441, 6.151, 11.663], [5.606, 7.161, 9.568], [7.948, 3.431, 14.228], [4.625, 9.56, 9.884], [5.906, 7.376, 7.994], [3.438, 10.409, 18.676], [8.891, 7.884, 19.706], [8.866, 6.431, 18.096], [8.786, 6.942, 23.454], [3.634, 5.312, 18.123], [1.782, 8.196, 21.869], [3.505, 9.284, 20.316], [1.785, 0.222, 22.064], [3.535, 9.609, 22.353], [5.285, 8.197, 21.871], [6.843, 0.104, 18.214], [0.038, 5.792, 23.877], [3.535, 2.986, 23.824], [8.785, 5.47, 22.068], [0.035, 8.232, 23.826], [5.283, 2.946, 21.868], [7.031, 2.984, 23.824], [7.034, 8.235, 23.829], [3.536, 0.546, 23.878], [1.776, 6.136, 18.2], [1.84, 9.098, 18.324], [1.133, 2.149, 12.765], [3.535, 4.357, 22.353], [0.035, 9.607, 22.356], [6.874, 4.054, 20.221], [4.671, 1.919, 15.316], [0.036, 2.984, 23.822], [7.034, 0.545, 23.882], [1.785, 2.947, 21.868], [5.108, 9.26, 18.337], [5.754, 3.674, 17.89], [3.536, 5.795, 23.88], [3.564, 6.785, 19.863], [8.784, 8.197, 21.871], [5.287, 0.221, 22.064], [9.411, 10.361, 13.725], [6.809, 1.719, 16.564], [5.284, 5.471, 22.064], [9.131, 8.286, 14.704], [7.034, 9.607, 22.358], [8.844, 0.853, 18.148], [1.786, 6.942, 23.451], [5.351, 7.832, 19.765], [1.394, 5.138, 11.806], [8.189, 7.764, 16.355], [8.784, 0.22, 22.069], [7.147, 5.924, 16.46], [5.286, 1.692, 23.451], [5.388, 6.292, 18.422], [8.785, 1.693, 23.453], [5.284, 6.942, 23.454], [7.033, 5.796, 23.878], [6.778, 1.447, 19.808], [0.022, 5.115, 18.389], [3.6, 4.093, 20.054], [0.036, 0.545, 23.878], [1.786, 1.694, 23.451], [8.674, 3.814, 18.213], [0.371, 1.384, 19.756], [1.809, 7.686, 19.776], [7.034, 4.358, 22.353], [7.181, 6.77, 19.985], [0.036, 4.358, 22.352], [6.439, 7.593, 14.703], [9.722, 0.962, 15.296], [10.457, 9.324, 20.187], [7.138, 5.28, 18.504], [1.788, 5.472, 22.061], [0.148, 10.348, 18.424], [3.531, 8.236, 23.823], [8.784, 2.946, 21.869], [5.155, 2.723, 19.753], [7.191, 9.314, 19.937], [5.581, 6.014, 15.414], [8.812, 2.374, 19.785], [6.21, 2.725, 12.346], [4.965, 1.228, 18.002], [1.742, 3.165, 11.165], [10.222, 4.524, 16.407], [9.341, 8.811, 17.868], [8.966, 1.1, 12.198], [0.039, 6.7, 19.965], [9.033, 2.91, 15.971], [5.648, 10.228, 14.81], [3.618, 3.172, 17.206], [2.664, 1.21, 14.025], [3.626, 10.02, 15.051], [1.763, 2.683, 19.975], [7.632, 7.783, 12.927], [7.395, 9.951, 13.605], [9.39, 8.882, 12.044], [1.396, 3.411, 18.182], [0.072, 4.032, 20.207], [7.056, 9.367, 16.59], [3.346, 1.54, 19.913]]}, "structure_after_r2SCAN": {"cell_angstrom": [10.5, 10.5, 29.0], "elements": "Si O O O O O O O O O Si Si O Si O O O O O Si O O Si Si Si O O Si O O O O O Si Si Si Si O O O Si O Si O O Si O Si O O O O O O O Si Si O O Si O Si Si O O Si O O O O O Si Hf Hf O Hf Hf O O O Hf O Hf O O O O O O O O O O O Hf Hf O O O O O O O O O O O Hf O O O Hf O Hf Hf O Hf O O Hf O Hf Hf O O Hf O O Hf O O Hf Hf O Hf O O O Hf O Hf O O Hf O Ga Ce O O Ce O O O O Ce Ce O Ce O Ga Ce O O O O O O", "tags": "01001000000011111010000110011010001111010101011010101011001001100001111011121212221222222221112211222112122112121211121212221112211121211112122111111111111111111111111", "positions_angstrom": [[1.001, 0.464, 6.115], [0.68, 9.624, 10.149], [0.733, 9.462, 5.489], [10.414, 1.648, 5.774], [0.817, 9.988, 12.964], [9.079, 9.995, 8.453], [3.467, 5.588, 7.328], [7.79, 6.24, 5.127], [2.524, 7.428, 5.502], [0.857, 7.606, 7.44], [3.625, 1.691, 6.579], [9.263, 5.832, 5.71], [1.425, 2.468, 15.345], [5.034, 2.257, 16.619], [4.673, 0.462, 12.694], [3.778, 5.782, 16.134], [9.522, 3.514, 11.362], [1.061, 4.887, 7.677], [1.703, 0.844, 17.338], [0.24, 6.236, 8.07], [2.949, 3.075, 7.066], [9.174, 3.035, 7.807], [0.988, 7.881, 5.838], [8.548, 4.82, 11.185], [6.564, 3.902, 13.229], [4.939, 6.402, 5.179], [7.831, 2.153, 5.749], [1.898, 2.414, 16.861], [0.286, 6.373, 9.645], [4.55, 7.909, 7.259], [4.831, 1.593, 10.199], [6.599, 3.22, 7.807], [0.977, 0.293, 7.721], [2.572, 4.368, 7.94], [9.112, 1.963, 10.931], [0.017, 0.076, 9.022], [0.506, 6.316, 11.245], [7.189, 9.048, 10.29], [10.41, 6.859, 5.118], [5.545, 8.071, 12.028], [3.802, 6.824, 6.294], [7.859, 2.219, 9.931], [9.294, 2.764, 6.183], [8.064, 4.774, 9.626], [5.089, 1.95, 5.911], [5.62, 8.476, 10.5], [7.288, 4.998, 12.18], [7.906, 3.385, 8.784], [2.808, 4.035, 9.473], [3.947, 0.714, 7.812], [3.478, 2.597, 12.216], [9.305, 6.053, 7.334], [10.337, 1.483, 9.895], [6.349, 5.993, 7.289], [5.382, 4.677, 13.934], [4.839, 1.811, 11.82], [7.565, 9.588, 8.783], [6.233, 4.165, 5.352], [1.187, 7.665, 11.757], [6.339, 5.727, 5.682], [6.504, 0.295, 8.557], [4.956, 0.444, 9.064], [0.426, 9.08, 11.676], [2.498, 0.951, 5.667], [7.126, 8.416, 7.764], [6.422, 2.822, 6.22], [9.533, 4.225, 5.458], [9.398, 6.127, 11.659], [5.601, 7.145, 9.561], [7.744, 3.377, 14.185], [4.596, 9.548, 9.839], [5.906, 7.376, 7.994], [3.165, 10.263, 18.482], [8.621, 7.757, 19.545], [8.602, 6.299, 17.95], [8.508, 6.788, 23.273], [3.321, 5.21, 17.948], [1.504, 8.042, 21.689], [3.2, 9.141, 20.128], [1.508, 0.067, 21.883], [3.257, 9.454, 22.172], [5.007, 8.042, 21.691], [6.56, -0.066, 18.063], [-0.24, 5.638, 23.696], [3.257, 2.831, 23.644], [8.507, 5.315, 21.887], [-0.243, 8.078, 23.645], [5.005, 2.791, 21.687], [6.753, 2.83, 23.643], [6.756, 8.08, 23.648], [3.258, 0.391, 23.697], [1.482, 6.052, 18.009], [1.569, 8.975, 18.119], [1.037, 2.042, 12.614], [3.257, 4.203, 22.172], [-0.243, 9.453, 22.175], [6.604, 3.893, 20.038], [4.439, 1.905, 15.13], [-0.242, 2.83, 23.642], [6.756, 0.391, 23.702], [1.508, 2.793, 21.687], [4.834, 9.097, 18.18], [5.596, 3.47, 17.686], [3.258, 5.64, 23.7], [3.267, 6.652, 19.669], [8.506, 8.042, 21.691], [5.009, 0.066, 21.883], [9.299, 10.243, 13.677], [6.538, 1.446, 16.351], [5.006, 5.317, 21.884], [8.979, 8.152, 14.589], [6.757, 9.453, 22.177], [8.55, 0.684, 18.026], [1.509, 6.787, 23.271], [5.076, 7.664, 19.602], [1.325, 5.098, 11.808], [7.969, 7.595, 16.212], [8.506, 0.066, 21.888], [6.884, 5.764, 16.331], [5.008, 1.538, 23.271], [5.109, 6.089, 18.302], [8.507, 1.538, 23.272], [5.006, 6.788, 23.273], [6.755, 5.641, 23.697], [6.475, 1.291, 19.64], [-0.243, 5.017, 18.268], [3.316, 3.951, 19.866], [-0.242, 0.39, 23.698], [1.508, 1.54, 23.27], [8.463, 3.678, 18.038], [0.115, 1.245, 19.54], [1.524, 7.583, 19.597], [6.756, 4.204, 22.172], [6.916, 6.625, 19.816], [-0.242, 4.203, 22.172], [6.336, 7.434, 14.582], [9.594, 0.791, 15.279], [10.199, 9.189, 19.998], [6.88, 5.126, 18.345], [1.51, 5.318, 21.88], [-0.114, 10.221, 18.217], [3.253, 8.081, 23.642], [8.506, 2.792, 21.688], [4.881, 2.582, 19.564], [6.924, 9.163, 19.78], [5.343, 5.903, 15.271], [8.535, 2.211, 19.612], [6.116, 2.693, 12.246], [4.695, 1.066, 17.8], [1.694, 3.163, 11.084], [9.987, 4.531, 16.233], [9.106, 8.662, 17.695], [8.902, 1.059, 12.188], [-0.233, 6.561, 19.817], [8.961, 2.84, 15.836], [5.532, 10.207, 14.689], [3.387, 3.057, 17.103], [2.515, 1.143, 13.916], [3.519, 9.955, 14.936], [1.493, 2.544, 19.798], [7.54, 7.687, 12.826], [7.307, 9.844, 13.508], [9.346, 8.837, 11.958], [1.104, 3.29, 17.994], [-0.183, 3.881, 20.042], [6.822, 9.174, 16.47], [3.068, 1.399, 19.714]]}, "run_times": ["melt and quench of 2 cells with the learned potential PET-MAD, 64 runs (167 atoms): 2,063 to 5,001 s each on 4 vCPUs (AMD EPYC, Intel Xeon).", "r²SCAN relaxation, 128 runs (167 atoms): 434 to 13,799 s each on 16 vCPUs (AMD EPYC, Intel Xeon).", "HSE06 single point, 4 runs (167 atoms): 563 to 1,136 s each on 16 vCPUs (AMD EPYC, Intel Xeon)."]}